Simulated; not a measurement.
{"formula": "Ti1.25Zr3.75Ge3", "space_group": "P6_3/mcm", "property": "random alloy", "of": {"alloy": "(Ti1-xZrx)5Ge3", "x": 0.75}, "method": {"name": "r²SCAN on a special quasirandom cell of 64 atoms, at 0 K and without the entropy of mixing", "program": "The DFT code, and icet 4.0 for the arrangement", "known_error": "We have no test on such alloys, and in our tests on eight alloys of two metals, the mixing energy missed the measured or fitted one by 17 meV per atom on average, and by 48 in Cu–Au."}, "notes": ["Neither end member was found to have moments, and the cell was calculated without spin.", "Ti is spread evenly over 2 kinds of site, though real atoms may prefer one.", "The formation energy is relative to ω-Zr (lower in r²SCAN than its usual form), ω-Ti (lower in r²SCAN than its usual form) and diamond Ge."], "values": {"mixing_energy_meV_per_atom": 28.6, "interaction_parameter_eV_per_shared_site": 0.244, "formation_energy_eV_per_atom": -0.814, "density_g_per_cm3": 6.79, "volume_Å3_per_atom": 18.96, "volume_above_vegards_law_percent": 0.6}, "structure": {"cell": {"a": 7.962, "c": 5.526}, "sites": [[{"Ti": 0.25, "Zr": 0.75}, "4d", "1/3", "2/3", 0], [{"Ti": 0.25, "Zr": 0.75}, "6g", 0.2541, 0, 0.25], ["Ge", "6g", 0.6124, 0, 0.25]], "relaxed_in": "r²SCAN", "starting_structure": "one between the relaxed Ti5Ge3 and Zr5Ge3, both begun in the structure of Ti5Ge3, which is a measured one from the Crystallography Open Database"}, "ground_state": {"method": "r²SCAN", "program": "dft", "energy_above_hull_meV_per_atom": 58}, "notes_on_the_results": {"notes": ["Among measured and predicted phases the hull is of Zr3Ti2Ge3 (P6_3/mcm) and Zr5Ge3 (P6_3/mcm), and lies 29 meV per atom below the end members in this structure, from which the mixing energy is taken.", "The mixing energy takes the end members on the cell's own k-points, and would be 28.3 meV per atom with them on their usual meshes. In our tests on small cells of metals, the k-points left errors of up to 4 meV per atom in the mixing energy.", "The structure is the supercell's average, in Ti5Ge3's symmetry, and the atoms lie up to 0.17 Å from its sites. A learned potential took the relaxation's first steps, and DFT finished it."]}, "run_times": {"this_property": ["r²SCAN single point, 10 runs (16 atoms): from 8 s (175 k-points, light settings) to 38 s (175 k-points, spin-polarised, light settings) on 4 vCPUs (AMD EPYC), summing to 3.4 min.", "r²SCAN single point, 3 runs (spin-polarised, light settings): from 9 s (16 atoms, 175 k-points) to 50 s (32 atoms, 100 k-points) on 16 vCPUs (AMD EPYC), summing to 96 s.", "r²SCAN relaxation (16 atoms, 175 k-points, 5 steps): 8 s on 16 vCPUs (AMD EPYC).", "r²SCAN single point with band energies (16 atoms, 216 k-points, bands at 104 k-points): 13 s on 16 vCPUs (AMD EPYC).", "The learned potential PET-MAD, first guess at the structure, which DFT may not use (16 atoms): 9 s on 4 vCPUs (AMD EPYC).", "r²SCAN single point, 5 runs (16 atoms): from 17 s (175 k-points, light settings) to 47 s (175 k-points, spin-polarised, light settings) on 4 vCPUs (Intel Xeon), summing to 2.9 min.", "r²SCAN single point, 3 runs: from 86 s (16 atoms, 384 k-points) to 7.1 min (64 atoms, 96 k-points) on 16 vCPUs (Intel Xeon), summing to 10 min.", "r²SCAN relaxation, 3 runs: from 13 s (16 atoms, 175 k-points, 5 steps) to 4.0 min (64 atoms, 40 k-points, 4 steps) on 16 vCPUs (Intel Xeon), summing to 4.5 min.", "r²SCAN single point with band energies (16 atoms, 175 k-points, bands at 78 k-points): 20 s on 16 vCPUs (Intel Xeon).", "The learned potential PET-MAD, relaxations of the shaken end members, with the choice of their supercell (64 atoms): 21 s on 4 vCPUs (AMD EPYC).", "icet and the learned potential PET-MAD, search for a special quasirandom structure, and its relaxation to start DFT from (64 atoms): 32 s on 4 vCPUs (AMD EPYC).", "Together these used 5.0 vCPU-hours.", "Its runs, timed or not, include those on its pure end members."]}}